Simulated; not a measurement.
{"formula": "Zr(HPO4)2", "space_group": "I4_1cd", "property": "relaxed structure and formation energy", "method": {"name": "r²SCAN", "program": "dft", "known_error": "On oxides and halides in our tests, it missed measured formation enthalpies by 0.07 eV per atom and volumes by 1% on average. Its competing phases and elements may have used any of our builds. Put on one zero, their energies agreed within 0.13 meV per atom in nine of ten, but about one magnetic run in fifty ended in another state."}, "notes": ["The hull is built from a list of measured and predicted phases of these elements, in the same method. Most of those were relaxed by a learned potential and then loosely by DFT, which in a few left the potential's cell as it was.", "In our tests the cohesive energies of 22 transition metals missed by 0.4 eV per atom on average, and a compound carries its elements' errors in proportion.", "A label such as O1 counts that element's sites, in the structure's order.", "Our list of phases has no other structure of this formula, so none was compared.", "The gap in r²SCAN is typically 20 to 30% too narrow, by our tests."], "structure": {"cell": {"a": 11.334, "c": 10.802}, "sites": [["Zr", "8a", 0, 0, 0], ["H", "16b", 0.2065, 0.2366, 0.3417], ["P", "16b", 0.0393, 0.1963, 0.2528], ["O", "16b", 0.0053, 0.1293, 0.865], ["O", "16b", 0.0173, 0.3177, 0.7475], ["O", "16b", 0.0199, 0.1293, 0.1333], ["O", "16b", 0.1789, 0.21, 0.261]], "relaxed_in": "r²SCAN", "before_relaxation": {"source": "a measured one from the Crystallography Open Database", "space_group": "I4_1cd", "cell": {"a": 11.255, "c": 10.75}, "sites": [["Zr", "8a", 0, 0, 0], ["H", "16b", 0.1979, 0.2406, 0.3191], ["P", "16b", 0.0393, 0.1953, 0.2488], ["O", "16b", 0.0047, 0.1295, 0.8614], ["O", "16b", 0.0144, 0.3182, 0.7444], ["O", "16b", 0.0146, 0.1289, 0.1299], ["O", "16b", 0.1788, 0.2066, 0.2547]]}}, "values": {"formation_energy_eV_per_atom": -2.442, "energy_above_hull_meV_per_atom": 2, "cohesive_energy_eV_per_atom": 5.51, "band_gap_eV": 5.22, "gap_is_direct": false, "least_direct_gap_eV": 5.24, "density_g_per_cm3": 2.71, "volume_Å3_per_atom": 13.34, "magnetic_order": "none", "dimensions_of_bonding": 3, "is_polar": true, "nearest_neighbours_Å": {"H–O": 0.97, "P–O": 1.51, "Zr–O": 2.07}, "neighbours": {"Zr": "6 O (4 at 2.07 and 2 at 2.08 Å) [ZrO₆ octahedron]", "H": "1 O at 0.97 Å, facing 1 O at 2.07 Å (O–H···O 160°)", "P": "4 O (1 at 1.51, 2 at 1.52 and 1 at 1.59 Å)", "O1, O2 and O3": "1 P at 1.51 to 1.52 Å and 1 Zr at 2.07 to 2.08 Å (P–O–Zr 149 to 165°)", "O4": "1 H at 0.97 Å and 1 P at 1.59 Å"}, "lowest_mixture_of_other_formulas": [{"formula": "Zr(HPO4)2·H2O", "space_group": "P2_1/c", "share_of_atoms": 0.615, "formation_energy_eV_per_atom": -2.185, "structure_is_from": "the Materials Project"}, {"formula": "ZrP2O7", "space_group": "P2_1/c", "share_of_atoms": 0.385, "formation_energy_eV_per_atom": -2.859, "structure_is_by_analogy": true}], "energy_above_that_mixture_meV_per_atom": 2}, "measured": ["Measured at an unlisted temperature: a = 11.255 Å and c = 10.750 Å (Inorganic Chemistry, 1998; COD 4322672). The relaxed volume is 1.9% larger. In the measured cell, the relaxed fractional coordinates put every atom but H within 0.06 Å of its measured place, and every H within 0.23 Å. A measured place of H is often rough, above all where it was found with X-rays, which hardly see H and put it too near the atom that it is bonded to.", "Measured on Zr(HPO4)2 (γ): density 2.79 g/cm³.", "Measured on Zr(HPO4)2 (α): density 2.62 g/cm³.", "Measured on Zr(HPO4)2 (phase not stated): formation enthalpy -3167.9 kJ/mol (298 K).", "Measured on Zr(HPO4)2 (ζ): formation enthalpy -756.2 kcal/mol (298 K, from sample refluxed in 12 M H3PO4 for 330 h, solution calorimetry)."], "notes_on_the_results": {"notes": ["DFT reaches this structure both by itself and after a learned potential has taken the relaxation's first steps. No distortion of lower symmetry was looked for, except any that an order of spins or orbitals brings, so the crystal may be unstable against one.", "Through its 6 O, Zr shares corners with 6 P. Through its 4 O, P shares corners with 3 Zr.", "The formation energy is relative to ω-Zr (lower in r²SCAN than its usual form), H₂ molecules, black P (measured enthalpies usually start from red P or else from white P, which lies higher) and O₂ molecules.", "The relaxed crystal is itself among the listed phases, one from the Materials Project, and the Materials Project or the COD lists a sample in its space group.", "No moments survive from a start with parallel spins.", "The band gap is indirect, from the zone-boundary point k = (1, 0, 0) to Γ. The least direct gap lies at Γ. Here k is in the reciprocal axes of the conventional cell."]}, "run_times": {"relaxation_and_ground_state": ["The learned potential PET-MAD, first guess at the structure, which DFT may not use (52 atoms): 24 s on 4 vCPUs (AMD EPYC).", "r²SCAN single point, 3 runs (52 atoms): from 47 s to 1.9 min (both of those: 3×3×3 k-mesh, spin-polarised) on 4 vCPUs (Intel Xeon), summing to 4.0 min.", "r²SCAN relaxation, 2 runs (52 atoms): 28 s (2×2×2 k-mesh, 7 steps) and 47 s (3×3×3 k-mesh, 6 steps) on 4 vCPUs.", "r²SCAN single point with band energies, 2 runs (52 atoms, 3×3×3 k-mesh): 29 s (bands at 6 k-points) and 83 s (bands at 28 k-points) on 4 vCPUs (AMD EPYC).", "Together these used 30 vCPU-minutes."]}}